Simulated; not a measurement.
{"formula": "AgAlSnS4", "space_group": "I-4", "property": "band gap", "method": {"name": "HSE06, without phonons or spin–orbit coupling, but for the values that name the coupling", "program": "dft", "known_error": "In our tests on 80 compounds of Cu or Ag, HSE06 missed the measured gap by 0.35 eV on average, and was usually too narrow."}, "notes": ["HSE06's band edges were sought on its k-mesh, at points where the ground state's bands lie at or near their edges, and where its own levels pointed to a narrower gap. So a place that symmetry doesn't fix is usually taken from those bands, and is only rough.", "The change that spin–orbit coupling makes to the gap is from HSE06 made self-consistent with it.", "Coordinates of k are in the reciprocal axes of the conventional cell."], "values": {"band_gap_eV": 2.75, "gap_type": "indirect", "valence_top_at": "near k = (0.09, 0.33, 1)", "conduction_bottom_at": "Γ", "least_direct_gap_eV": 2.86, "least_direct_gap_at": "Γ", "band_gap_with_spin_orbit_eV": 2.74, "least_direct_gap_with_spin_orbit_eV": 2.85}, "structure": {"cell": {"a": 5.787, "c": 10.107}, "sites": [["Ag", "2a", 0, 0, 0], ["Al", "2c", 0, 0.5, 0.25], ["Sn", "2b", 0, 0, 0.5], ["S", "8g", 0.2292, 0.2493, 0.3603]], "relaxed_in": "r²SCAN", "starting_structure": "a calculated one, made by putting other elements into a structure from the Materials Project or the Crystallography Open Database and relaxing it with the learned potential PET-OMat"}, "ground_state": {"method": "r²SCAN", "program": "dft", "energy_above_hull_meV_per_atom": 28, "band_gap_eV": 2.04, "band_gap_with_spin_orbit_eV": 2.02, "magnetic_order": "none"}, "run_times": {"this_property": ["HSE06 single point with band energies, 2 runs (7 atoms): 8 s (3×3×3 k-mesh, bands at 1 k-point) and 13 s (4×4×4 k-mesh, bands at 3 k-points) on 16 vCPUs (AMD EPYC).", "HSE06+SOC single point with band energies (7 atoms, 3×3×3 k-mesh, bands at 1 k-point): 31 s on 16 vCPUs (AMD EPYC).", "Together these used 14 vCPU-minutes."]}}